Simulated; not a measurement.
{"formula": "RbNaZn3O4", "space_group": "Cm", "property": "band gap", "method": {"name": "HSE06, without phonons or spin–orbit coupling, but for the values that name the coupling", "program": "dft", "known_error": "In our tests on 31 oxides and halides of Zn, Cd, Ga, In, Ge, Sn or Sb, HSE06's gap was nearly always narrower than the measured one, by 0.55 eV on average."}, "structure": {"cell": {"a": 11.837, "b": 3.419, "c": 8.346, "beta": 133.16}, "sites": [["Rb", "2a", 0, 0, 0], ["Na", "2a", 0.3817, 0, 0.5538], ["Zn", "2a", 0.1949, 0, 0.8325], ["Zn", "2a", 0.6376, 0, 0.4485], ["Zn", "2a", 0.8178, 0, 0.1997], ["O", "2a", 0.2142, 0, 0.6226], ["O", "2a", 0.4068, 0, 0.1977], ["O", "2a", 0.6331, 0, 0.8657], ["O", "2a", 0.7418, 0, 0.3393]], "relaxed_in": "r²SCAN", "starting_structure": "a calculated one, made by putting other elements into a structure from the Materials Project or the Crystallography Open Database and relaxing it with the learned potential PET-OMat"}, "values": {"band_gap_eV": 2.93, "gap_type": "direct", "valence_top_at": "Γ", "conduction_bottom_at": "Γ", "least_direct_gap_eV": 2.93, "band_gap_with_spin_orbit_eV": 2.93}, "ground_state": {"method": "r²SCAN", "program": "dft", "energy_above_hull_meV_per_atom": 8, "band_gap_eV": 1.79, "magnetic_order": "none"}, "notes_on_the_results": {"notes": ["Spin–orbit coupling doesn't change the gap in r²SCAN on this structure, and so is taken not to change HSE06's."]}, "run_times": {"this_property": ["HSE06 single point with band energies (9 atoms, 81 k-points, bands at 5 k-points): 14 s on 16 vCPUs (AMD EPYC 9R45).", "r²SCAN+SOC single point with band energies (9 atoms, 81 k-points, with a search for the band edges over many further k-points): 14 s on 16 vCPUs (AMD EPYC).", "Together these used 7.5 vCPU-minutes.", "Of these, the runs added for a study of the band edges with spin–orbit coupling (methods run: r²SCAN+SOC) used 3.7 vCPU-minutes.", "A calculation may also rest on runs that weren't added for it."]}}